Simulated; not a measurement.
{"formula": "Ta2Se8I", "space_group": "I422", "property": "Bader charges", "method": {"name": "r²SCAN+rVV10, with Bader's analysis of the density", "program": "our DFT code", "known_error": "In our tests on over 100 crystals, our DFT code's and VASP's mean charges of an element differed by 0.01 e in the median, and by about 0.3 e at most, in perchlorates, where our DFT code's match a calculation with all the electrons."}, "notes": ["Sites are numbered by element in the order of the structure's list, and are given only where an element's atoms differ by 0.05 e or more.", "A Bader charge is not an oxidation state: in a salt it's usually smaller, and in an alloy it also counts how the atoms share the space.", "Our own script averages the atoms' charges, and gives any maximum of the density on a bond between two like atoms of a non-metal or metalloid to those atoms.", "Electrons between the atoms, as in an electride, count as an atom's unless the density has a maximum there.", "The values leave out spin–orbit coupling."], "caution": "The crystal's structure or ground state is in some doubt; see the notes after the results.", "values": {"mean_charges_e": {"Ta": 1.73, "Se": -0.39, "I": -0.34}, "charges_of_unlike_sites_e": {"Se1": -0.42, "Se2": -0.36}, "mean_basin_volumes_Å3": {"Ta": 13.0, "Se": 27.7, "I": 42.7}}, "structure": {"cell": {"a": 9.555, "c": 12.823}, "sites": [["Ta", "4c", 0, 0.5, 0], ["Ta", "4d", 0, 0.5, 0.25], ["Se", "16k", 0.046, 0.2853, 0.3696], ["Se", "16k", 0.121, 0.3127, 0.8804], ["I", "4e", 0, 0, 0.1542]], "relaxed_in": "r²SCAN+rVV10", "starting_structure": "a calculated one from the Materials Project"}, "ground_state": {"method": "r²SCAN+rVV10", "program": "our DFT code", "energy_above_hull_meV_per_atom": 0, "magnetic_order": "none"}, "notes_on_the_results": {"notes": ["The remaining notes are on the crystal's structure and ground state.", "The ground state's bands, in r²SCAN+rVV10, touch or overlap only slightly, and that functional can close a real gap."]}, "run_times": {"this_property": ["Our DFT code, r²SCAN+rVV10 single point with Bader charges (22 atoms, 192 k-points): 49 s on 16 vCPUs (AMD EPYC)."]}}